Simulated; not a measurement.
{"formula": "AgZnInTe3", "space_group": "Cm", "property": "point defect", "of": {"defect": "Li on Zn's site"}, "method": {"name": "HSE06 supercell at one k-point, with the atoms held where r²SCAN+rVV10 left them after a search in PBEsol, and corrected for its size", "program": "VASP 6.6.1, with our DFT code for the band gap and the permittivities, and pydefect 0.10.1 for the correction", "known_error": "Only two deep acceptors' levels were checked, which were 0.06 and 0.13 eV deeper than measured."}, "notes": ["Charges from +1 to −1 were calculated, in a supercell of 48 atoms whose images lie 10.9 Å apart. There, at one mean-value k-point, away from Γ, VASP relaxed eight defect structures with PBEsol, and then, with r²SCAN+rVV10, the best at each charge that the defect held. A relaxation stops, often at its first step in the second functional, once it is predicted to gain under 4 meV more in the first or 8 meV in the second, and that gain is counted. One that runs out of steps may have up to 50 meV left. The size correction (after Kumagai and Oba) uses a static permittivity of 11.3 to 12.0 by axis.", "Only the nearest neighbours are listed, so longer bonds may be left out.", "A shallow level's depth isn't the hybrid's own, since the model takes its mass and permittivity from the study in r²SCAN.", "The remaining notes are on the crystal's structure and ground state.", "r²SCAN+rVV10 puts Cu's and Ag's filled d levels too high, so such a compound's gap is typically 0.6 to 1.1 eV too narrow, and can close.", "With spin–orbit coupling a gap in r²SCAN+rVV10 is usually too narrow, so it needn't be nearer the real one than the gap without."], "structure": {"cell": {"a": 14.823, "b": 4.45, "c": 6.367, "beta": 115.52}, "sites": [["Ag", "2a", 0, 0, 0], ["Zn", "2a", 0.3389, 0, 0.3382], ["In", "2a", 0.6688, 0, 0.6552], ["Te", "2a", 0.1746, 0, 0.9364], ["Te", "2a", 0.4945, 0, 0.2489], ["Te", "2a", 0.8377, 0, 0.5656]], "relaxed_in": "r²SCAN+rVV10", "starting_structure": "a calculated one, made by putting other elements into a structure from the Materials Project or the Crystallography Open Database and relaxing it with the learned potential PET-OMat"}, "values": {"host_band_gap_eV": 1.02, "stable_charges": [0, -1], "transition_levels": [{"charges": "0/-1", "above_valence_band_eV": 0.03, "below_conduction_band_eV": 0.99, "kind": "shallow acceptor"}]}, "ground_state": {"method": "r²SCAN+rVV10", "program": "our DFT code", "energy_above_hull_meV_per_atom": 14, "magnetic_order": "none"}, "notes_on_the_results": {"notes": ["VASP then ran HSE06 on two of the defect's structures and on the perfect cell, with the atoms held. Those are the states that were stable in r²SCAN or might become so, and the hybrid hasn't tested any other charge. The valence-band top is the perfect cell's highest level, moved by r²SCAN's step from its k-point to the true top, and the gap of 1.0 eV is HSE06's by our DFT code. These values leave out spin–orbit coupling, which narrows the ground state's gap by 0.12 eV.", "As the Fermi level rises through the gap, the defect's charge goes from 0 to −1. (0/−1) is shallow: no deeper state of its hole was found, and a hydrogen-like model with a calculated band mass of 0.29 free-electron masses binds it by roughly 0.029 eV. No positive state was found to be stable in the gap.", "Counting from the valence-band top, the study from r²SCAN+rVV10's energies, in the same gap, has (0/−1) shallow, about 0.029 eV from the valence-band top by a hydrogen-like model.", "At a charge of −1, it has 4 Te at 2.65 to 2.71 Å, where Zn had 4 Te at 2.60 to 2.67 Å."]}, "run_times": {"this_property": ["Our DFT code, r²SCAN single point, 2 runs (6 atoms): 9 s (48 k-points) and 20 s (192 k-points) on 4 vCPUs (AMD EPYC).", "Our DFT code, r²SCAN single point with band energies (6 atoms, 135 k-points, bands at 164 k-points): 15 s on 16 vCPUs (AMD EPYC).", "Our DFT code, r²SCAN single point with band energies, 2 runs (6 atoms, 135 k-points): 21 s (bands at 16 k-points) and 30 s (bands at 4 k-points) on 4 vCPUs (AMD EPYC).", "Our DFT code, HSE06 single point with band energies (6 atoms, 72 k-points, bands at 1 k-point): 72 s on 16 vCPUs (AMD EPYC).", "Our DFT code, HSE06 single point (6 atoms, 72 k-points): 63 s on 16 vCPUs (AMD EPYC).", "Our DFT code, r²SCAN DFPT Γ-point phonons, permittivity and Born charges with their ground state (6 atoms, 192 k-points, further k-points of its own for the field's response): 1.7 min on 16 vCPUs (AMD EPYC).", "pydefect, finite-size charge corrections, 16 runs: 2 to 4 s each on 4 vCPUs (AMD EPYC), summing to 38 s.", "Its runs, timed or not, include those on the perfect crystal, and the semilocal search for the defect's structures."]}}